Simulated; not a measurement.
{"material": "amorphous SiO₂/largely crystalline HfO₂ with an oxide layer of 75% Ge and 25% Sc", "family": "dipole layers between amorphous silica and largely crystalline hafnia", "design": {"dopant": "Ge", "codopant": "Sc", "share": 25}, "added_cations_1e14_per_cm2": {"Ge": 5.44, "Sc": 1.81}, "method": "Learned potentials made this structure. NEP89 quenched the two films, and PET-MAD relaxed them, and then, with every mass set to 25 u, melted the middle of the stack at 5000 K, held it at 3200 K for 4.5 ps, cooled it to 1400 K in 9 ps and then to 100 K, and relaxed it. r²SCAN at 500 eV (PAW, Γ point, dipole correction) then relaxed it for up to 12 steps, towards 0.12 eV/Å. Atoms tagged 0 stayed where the potentials put them, and those tagged 2 moved as one body. The undoped stacks' and crystalline oxides' values were calculated beforehand in the DFT code, with the same PAW files. A threshold shift is the vacuum step of a blank, which is the same stack with a layer of HfO₂, less this stack's.", "check_against_measurements": "This method missed its check: for six elements, differences between mean shifts were 0.32 V off, where 0.25 was allowed and predicting no change gives 0.44. That supports a large change's direction, and not its size. The other quantities are unchecked. No measured shift was compared for Ge. Measured with Sc alone, in other stacks: −0.05 V for a whole film of its oxide, with fixed charge taken out (Adachi et al., ECS Transactions 11(4), 157, 2007).", "limits": "There is no silicon channel, gate metal or fixed charge, and the layer was put at the interface by hand. The potentials have no explicit long-range electrostatics. PET-MAD's energies favour large dipoles more than r²SCAN's do, so it probably exaggerates differences between layers. The slab's free faces can set its gap. The melt's height is fixed by an assumed volume for each oxide, which the added thickness mostly repeats.", "note": "This is one small glass. Its step scatters from glass to glass by 0.6 to 1.2 V, depending on the layer, so only the mean of many is a prediction. A state's shares are as the DFT code divides it among the atoms, and another division would give other shares.", "zero_of_the_shifts": "The blank only adds HfO₂ to HfO₂, which should shift nothing, yet its vacuum step lies 0.26 ± 0.05 V from that of the stack with no layer, for an unknown cause. So the zero of these shifts is unsure by about that much, and those from the blank were mostly more negative than the measured ones. This layer's mean shift is negative from the blank and positive from the stack with no layer, so the calculation doesn't show which way it moves a threshold.", "threshold_shift_of_all_cells_V": {"mean": -0.176, "standard_error": 0.079, "cells": 125, "mean_from_the_stack_with_no_layer": 0.093}, "r2SCAN": {"vacuum_step_hafnia_less_silica_eV": -1.278, "slab_gap_eV": 4.036, "highest_filled_state_shares": {"O": 0.95, "Si": 0.0, "Hf": 0.03, "Sc": 0.02, "Ge": 0.0}, "lowest_empty_state_shares": {"O": 0.61, "Si": 0.03, "Hf": 0.09, "Sc": 0.02, "Ge": 0.25}, "threshold_shift_V": -0.58, "largest_force_left_eV_per_angstrom": 0.082, "dopants": {"Ge": {"effective_coordination_number": 4.4, "oxygen_bond_angstrom": 1.797, "share_of_its_oxygens_on_Si": 0.17, "share_of_its_oxygens_on_Hf": 0.71}, "Sc": {"effective_coordination_number": 4.91, "oxygen_bond_angstrom": 2.084, "share_of_its_oxygens_on_Si": 0.1, "share_of_its_oxygens_on_Hf": 0.8}}, "Si_O_Si_bridges": 44, "oxygens_on_one_Si": 8, "O_O_bonds": 0}, "structure_from_the_learned_potentials": {"cell_angstrom": [10.5, 10.5, 29.0], "elements": "O O Si O Si O O O O O Si Si O O O O O O O Si O O Si O O O O O Si O O O O Si O Si O Si O O Si O O O Si O O O Si O Si Si Si Si Si O O O O O O O O O Si Si Si Si O Si O Si Hf O O O Hf Hf O O O O O O Hf Hf O O O O O O O O O O O O O O O Hf Hf O O Hf Hf O O Hf Hf O O O Hf O O Hf Hf Hf O Hf O O O O O Hf O O Hf Hf O Hf O O O O Hf Hf O O Hf Hf Sc O O O O O O Sc Ge Ge O Ge O Ge O O O O O O O Ge Ge", "tags": "00010011011110000011101100110101000001010110010010111111110011111000000011221221212122212111122122222211211112222122112211212112221121111212111211111111111111111111111", "positions_angstrom": [[3.497, 2.172, 6.294], [4.709, 10.22, 8.621], [0.591, 2.062, 8.656], [7.331, 2.48, 9.327], [2.102, 1.363, 6.304], [1.678, 7.81, 5.196], [0.901, 2.113, 10.21], [3.934, 1.297, 10.927], [9.574, 1.588, 8.312], [8.817, 0.583, 10.544], [6.87, 3.947, 9.738], [8.048, 5.844, 11.517], [5.541, 3.932, 10.689], [1.025, 2.388, 5.638], [9.637, 4.157, 6.387], [4.038, 8.484, 5.848], [7.383, 0.137, 8.263], [5.687, 0.768, 6.454], [7.681, 8.395, 9.574], [5.084, 5.332, 11.398], [8.411, 5.901, 13.096], [10.448, 8.305, 8.929], [4.92, 0.953, 9.699], [8.094, 4.436, 10.695], [1.365, 6.654, 7.576], [8.922, 6.267, 8.007], [9.132, 6.737, 10.696], [2.395, 7.978, 9.842], [2.509, 8.99, 5.954], [10.298, 9.648, 12.231], [2.26, 10.498, 5.429], [2.251, 2.627, 12.389], [4.19, 7.248, 8.225], [8.236, 1.189, 9.131], [9.948, 6.637, 5.661], [6.011, 10.142, 7.595], [7.526, 5.428, 5.967], [3.947, 7.484, 9.79], [5.747, 3.474, 6.369], [7.126, 8.83, 12.162], [4.978, 2.168, 6.908], [8.246, 5.824, 16.124], [0.504, 4.321, 11.811], [4.911, 2.234, 8.551], [9.001, 5.64, 6.516], [6.455, 6.231, 11.415], [5.216, 6.1, 6.329], [1.629, 1.094, 7.852], [0.81, 2.749, 11.677], [0.963, 3.523, 8.016], [6.572, 9.063, 10.643], [9.039, 7.445, 9.222], [7.604, 9.462, 13.588], [3.459, 1.554, 12.48], [10.432, 8.623, 13.481], [3.962, 6.048, 10.507], [4.485, 2.212, 13.546], [4.454, 2.426, 20.011], [6.573, 4.87, 8.422], [2.074, 9.091, 7.507], [8.208, 0.412, 13.183], [6.199, 0.195, 10.52], [10.221, 1.832, 12.452], [2.848, 0.163, 13.071], [9.381, 0.519, 12.057], [6.244, 4.941, 6.814], [4.938, 7.596, 6.856], [1.471, 7.997, 8.502], [6.199, 8.6, 7.129], [1.042, 6.544, 5.978], [1.518, 5.007, 5.694], [0.704, 3.779, 6.413], [9.796, 3.3, 19.713], [7.956, 2.546, 19.716], [6.317, 6.516, 21.989], [9.817, 3.993, 21.799], [6.242, 3.63, 19.642], [8.066, 5.401, 22.281], [8.062, 9.28, 23.735], [7.915, 5.134, 20.192], [6.316, 3.992, 21.797], [2.361, 4.488, 14.756], [2.816, 6.515, 21.99], [9.948, 1.563, 18.458], [4.566, 5.402, 22.281], [1.065, 0.153, 22.267], [8.069, 6.841, 23.801], [8.14, 10.391, 20.128], [9.815, 1.272, 21.981], [6.157, 10.254, 18.22], [5.167, 7.557, 16.7], [9.435, 4.629, 18.236], [4.511, 5.094, 19.957], [4.564, 9.281, 23.739], [4.566, 6.84, 23.804], [3.04, 2.858, 17.731], [6.313, 9.244, 21.785], [4.564, 4.027, 23.75], [9.816, 6.518, 21.979], [4.564, 1.585, 23.795], [9.816, 9.247, 21.783], [6.317, 7.99, 23.371], [0.86, 5.203, 13.521], [6.361, 4.929, 18.072], [2.816, 9.242, 21.785], [9.383, 3.885, 16.325], [2.866, 3.791, 19.657], [2.503, 5.311, 17.965], [4.636, 10.124, 20.173], [1.065, 5.401, 22.28], [9.816, 7.989, 23.366], [1.067, 4.027, 23.752], [1.065, 1.584, 23.798], [4.382, 5.114, 12.82], [2.816, 7.99, 23.372], [2.815, 1.268, 21.979], [10.012, 4.392, 14.531], [4.65, 6.164, 17.998], [9.816, 2.734, 23.379], [6.316, 2.734, 23.377], [1.204, 5.295, 20.074], [1.433, 1.416, 17.772], [8.065, 4.027, 23.753], [0.3, 7.03, 17.523], [2.814, 3.991, 21.796], [3.104, 7.513, 18.82], [6.114, 7.005, 14.251], [4.564, 0.152, 22.265], [1.061, 6.84, 23.801], [6.315, 1.268, 21.983], [9.903, 9.468, 19.501], [7.957, 6.164, 18.522], [8.065, 1.585, 23.799], [2.608, 9.358, 19.62], [1.068, 0.05, 20.221], [0.834, 3.273, 16.708], [8.921, 8.604, 14.2], [1.064, 9.28, 23.737], [4.652, 4.011, 14.389], [8.066, 0.155, 22.266], [6.104, 7.225, 19.033], [8.478, 7.887, 19.473], [6.633, 9.015, 19.704], [2.816, 2.734, 23.375], [10.401, 8.769, 16.613], [1.054, 9.744, 17.894], [0.543, 7.158, 13.283], [5.989, 2.179, 18.134], [1.253, 2.645, 19.653], [3.236, 0.409, 18.347], [5.099, 8.376, 10.487], [7.918, 1.15, 17.977], [1.415, 6.656, 18.873], [4.857, 0.987, 18.839], [0.91, 8.03, 19.925], [7.392, 5.815, 14.567], [6.445, 9.588, 14.721], [2.496, 10.161, 14.71], [8.98, 9.664, 17.578], [8.305, 2.335, 16.424], [3.662, 8.851, 14.908], [6.579, 4.274, 14.492], [0.87, 9.281, 14.7], [2.114, 0.886, 15.842], [4.256, 4.72, 16.304], [2.48, 4.124, 16.556], [5.312, 8.294, 15.169]]}, "structure_after_r2SCAN": {"cell_angstrom": [10.5, 10.5, 29.0], "elements": "O O Si O Si O O O O O Si Si O O O O O O O Si O O Si O O O O O Si O O O O Si O Si O Si O O Si O O O Si O O O Si O Si Si Si Si Si O O O O O O O O O Si Si Si Si O Si O Si Hf O O O Hf Hf O O O O O O Hf Hf O O O O O O O O O O O O O O O Hf Hf O O Hf Hf O O Hf Hf O O O Hf O O Hf Hf Hf O Hf O O O O O Hf O O Hf Hf O Hf O O O O Hf Hf O O Hf Hf Sc O O O O O O Sc Ge Ge O Ge O Ge O O O O O O O Ge Ge", "tags": "00010011011110000011101100110101000001010110010010111111110011111000000011221221212122212111122122222211211112222122112211212112221121111212111211111111111111111111111", "positions_angstrom": [[3.497, 2.172, 6.294], [4.709, 10.22, 8.621], [0.591, 2.062, 8.656], [7.321, 2.468, 9.304], [2.102, 1.363, 6.304], [1.678, 7.81, 5.196], [0.949, 2.037, 10.197], [3.926, 1.327, 10.855], [9.574, 1.588, 8.312], [8.81, 0.573, 10.534], [6.897, 3.94, 9.72], [8.116, 5.812, 11.463], [5.584, 3.919, 10.683], [1.025, 2.388, 5.638], [9.637, 4.157, 6.387], [4.038, 8.484, 5.848], [7.383, 0.137, 8.263], [5.687, 0.768, 6.454], [7.682, 8.39, 9.538], [5.139, 5.327, 11.374], [8.542, 5.828, 13.012], [10.448, 8.305, 8.929], [4.939, 0.954, 9.68], [8.157, 4.416, 10.629], [1.365, 6.654, 7.576], [8.922, 6.267, 8.007], [9.166, 6.746, 10.661], [2.398, 7.963, 9.841], [2.509, 8.99, 5.954], [10.396, 9.648, 12.11], [2.26, 10.498, 5.429], [2.26, 2.521, 12.427], [4.19, 7.248, 8.225], [8.236, 1.189, 9.131], [9.948, 6.637, 5.661], [6.011, 10.142, 7.595], [7.526, 5.428, 5.967], [3.952, 7.478, 9.791], [5.747, 3.474, 6.369], [7.174, 8.796, 12.112], [4.978, 2.168, 6.908], [8.428, 5.702, 16.002], [0.639, 4.285, 11.69], [4.911, 2.234, 8.551], [9.001, 5.64, 6.516], [6.52, 6.203, 11.378], [5.216, 6.1, 6.329], [1.629, 1.094, 7.852], [0.856, 2.697, 11.65], [0.963, 3.523, 8.016], [6.584, 9.053, 10.619], [9.044, 7.454, 9.2], [7.729, 9.36, 13.533], [3.499, 1.474, 12.42], [10.563, 8.539, 13.284], [3.995, 6.042, 10.507], [4.573, 2.091, 13.45], [4.674, 2.154, 19.748], [6.573, 4.87, 8.422], [2.074, 9.091, 7.507], [8.305, 0.329, 13.175], [6.197, 0.186, 10.516], [10.218, 1.841, 12.418], [2.953, 0.021, 12.897], [9.433, 0.495, 12.02], [6.244, 4.941, 6.814], [4.938, 7.596, 6.856], [1.471, 7.997, 8.502], [6.199, 8.6, 7.129], [1.042, 6.544, 5.978], [1.518, 5.007, 5.694], [0.704, 3.779, 6.413], [9.988, 3.038, 19.484], [8.164, 2.267, 19.447], [6.544, 6.246, 21.727], [10.044, 3.723, 21.537], [6.468, 3.365, 19.38], [8.294, 5.131, 22.019], [8.289, 9.01, 23.473], [8.172, 4.848, 19.94], [6.544, 3.722, 21.535], [2.59, 4.381, 14.641], [3.043, 6.246, 21.729], [10.156, 1.227, 18.282], [4.793, 5.132, 22.019], [1.292, -0.117, 22.005], [8.297, 6.571, 23.539], [8.343, 10.146, 19.874], [10.043, 1.003, 21.719], [6.374, 9.996, 17.95], [5.223, 7.376, 16.552], [9.659, 4.362, 17.997], [4.728, 4.825, 19.717], [4.791, 9.011, 23.477], [4.793, 6.57, 23.542], [3.246, 2.585, 17.502], [6.54, 8.974, 21.524], [4.792, 3.757, 23.488], [10.044, 6.249, 21.717], [4.791, 1.315, 23.534], [10.044, 8.977, 21.522], [6.544, 7.721, 23.11], [1.173, 5.178, 13.346], [6.592, 4.678, 17.843], [3.043, 8.972, 21.523], [9.629, 3.7, 16.096], [3.077, 3.52, 19.426], [2.697, 5.052, 17.764], [4.863, 9.868, 19.908], [1.292, 5.131, 22.018], [10.044, 7.719, 23.104], [1.294, 3.757, 23.49], [1.293, 1.315, 23.536], [4.446, 5.082, 12.796], [3.043, 7.72, 23.11], [3.042, 0.998, 21.718], [10.322, 4.466, 14.398], [4.852, 5.905, 17.81], [10.043, 2.465, 23.117], [6.543, 2.464, 23.116], [1.4, 5.046, 19.845], [1.63, 1.136, 17.576], [8.292, 3.757, 23.492], [0.521, 6.752, 17.268], [3.041, 3.722, 21.534], [3.307, 7.23, 18.638], [6.273, 6.887, 14.148], [4.791, -0.118, 22.003], [1.288, 6.57, 23.539], [6.543, 0.998, 21.721], [10.118, 9.265, 19.239], [8.179, 5.925, 18.285], [8.293, 1.315, 23.538], [2.84, 9.091, 19.366], [1.322, -0.193, 19.946], [1.028, 3.026, 16.496], [9.074, 8.48, 14.038], [1.292, 9.01, 23.476], [4.841, 3.877, 14.278], [8.293, -0.115, 22.004], [6.343, 6.964, 18.8], [8.702, 7.663, 19.198], [6.856, 8.77, 19.445], [3.043, 2.464, 23.113], [10.572, 8.494, 16.37], [1.259, 9.481, 17.613], [0.712, 7.1, 13.018], [6.204, 1.931, 17.856], [1.452, 2.41, 19.404], [3.458, 0.134, 18.072], [5.111, 8.365, 10.483], [8.146, 0.892, 17.697], [1.606, 6.404, 18.646], [5.078, 0.729, 18.559], [1.11, 7.802, 19.66], [7.548, 5.71, 14.47], [6.612, 9.449, 14.704], [2.646, 9.984, 14.529], [9.168, 9.42, 17.316], [8.604, 2.117, 16.185], [3.82, 8.686, 14.681], [6.767, 4.159, 14.332], [1.024, 9.13, 14.515], [2.287, 0.733, 15.628], [4.495, 4.471, 16.186], [2.67, 3.874, 16.38], [5.453, 8.157, 15.064]]}, "run_times": ["melt and quench of 2 cells with the learned potential PET-MAD, 64 runs (167 atoms): 2,068 to 11,118 s each on 4 vCPUs (AMD EPYC, Intel Xeon).", "r²SCAN relaxation, 128 runs (167 atoms): 99 to 1,210 s each on 16 vCPUs (AMD EPYC, Intel Xeon).", "HSE06 single point, 4 runs (167 atoms): 429 to 736 s each on 16 vCPUs (AMD EPYC)."]}